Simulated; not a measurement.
{"formula": "CrSbSe", "space_group": "P2_1/c", "property": "refractive index and optical absorption", "method": {"name": "r²SCAN by independent particles, moved to HSE06's gap, without excitons, local fields, phonons or spin–orbit coupling", "program": "dft", "known_error": "We have no test on magnets, and in our tests on 54 other crystals with direct gaps over 1.2 eV, it missed the refractive index measured below the gap by 3% on average."}, "notes": ["HSE06 can open a false gap in a magnetic chalcogenide, pnictide or intermetallic compound of V, Cr, Fe, Co or Ni that is really a metal, or make a real gap far too wide: in one of our tests three times the measured one.", "The onsets share the error of HSE06's gap. In our tests on 44 magnetic insulators of 3d metals, HSE06 missed the measured gap, mostly an edge of absorption, by 0.7 eV on average, and was usually too wide.", "The remaining notes are on the crystal's structure and ground state.", "r²SCAN can choose the wrong magnetic order, or give one to a crystal that really has none."], "caution": "Some of these results are doubtful; see the notes after them.", "values": {"refractive_index_at_long_wavelengths": 3.99, "electronic_permittivity": 15.9, "refractive_index_at_589_nm": 4.72, "refractive_index_at_589_nm_by_polarisation": {"at 48° from a": 4.18, "along b": 4.8, "at 32° from c": 5.14}, "birefringence_at_long_wavelengths": 0.428, "birefringence_at_589_nm": 0.961, "abbe_number": null, "onset_of_direct_absorption_at_1_per_μm_eV": 0.99, "onset_above_band_gap_eV": 0.35, "onset_of_direct_absorption_at_10_per_μm_eV": 1.57, "direct_absorption_at_589_nm_per_μm": 37, "efficiency_of_an_ideal_solar_cell_0.5_μm_thick_by_direct_absorption_percent": 16.2}, "structure": {"cell": {"a": 6.656, "b": 6.432, "c": 6.551, "beta": 105.65}, "sites": [["Cr", "4e", 0.2275, 0.0107, 0.2389], ["Sb", "4e", 0.3577, 0.6263, 0.1513], ["Se", "4e", 0.1479, 0.1233, 0.8486]], "relaxed_in": "r²SCAN", "starting_structure": "a calculated one from the Alexandria database"}, "ground_state": {"method": "r²SCAN", "program": "dft", "energy_above_hull_meV_per_atom": 94, "magnetic_order": "antiferromagnetic"}, "notes_on_the_results": {"notes": ["Every transition is moved up by 0.34 eV, which makes the least direct gap 0.65 eV, as in HSE06. That is also its band gap, to within 0.02 eV.", "The transition across r²SCAN's least direct gap is forbidden or nearly so: its Kane energy 2|p|²/m is under 0.01 eV. The first transition at that point whose mean Kane energy is 1 eV or more lies 1.31 eV higher.", "Direct absorption that is under 1 per μm, but can still matter in a thick piece, begins at the least direct gap of 0.65 eV.", "Some polarisation reaches 1 per μm at 0.96 eV, and at 1.16 eV all of them do, a spread of 0.20 eV. The first polarisation lies at 25° from c and the last at 45° from a, 85° apart.", "Up to 8 eV, the mean ε₂, smoothed by 0.1 eV, has a peak of 20 at 2.8 eV.", "Light of 589 nm lies above the direct gap, so the index there is the real part of a complex one, which we haven't tested and which can change fast with the wavelength. The mean index doesn't rise from 656 nm to 486, where it is 5.04 and 4.16, so it has no Abbe number.", "Sunlight (AM1.5G) offers 61.2 mA/cm² above the band gap of 0.64 eV, of which a film 500 nm thick on a mirror, with no reflection at its front, absorbs 49.0. With only the radiative loss of a perfect absorber with that gap, a film's efficiency would be 16.2%. That is as uncertain as the absorption near the edge.", "The shift exceeds the gap that it corrects, so the strength of the absorption near the edge is uncertain. Where that absorption is strong, the index is uncertain too, even at long wavelengths. In a magnet one shift for all transitions is crude, and those within an ion's own shell, which colour many such crystals, are missing. If p, d or f levels of Sb form a band edge, spin–orbit coupling mixes them, which can brighten a weak or forbidden transition, though not one that parity forbids, and can shrink the spread between polarisations.", "The remaining notes are on the crystal's structure and ground state.", "The ground state's band edges weren't searched for again with spin–orbit coupling, so its gap with that may be too wide.", "Without a U, the gap in r²SCAN of a compound with moments on an open d shell can be several times too narrow."]}, "run_times": {"this_property": ["HSE06 single point with band energies, 2 runs (24 atoms, 18 k-points, bands at 11 k-points, spin-polarised): 80 to 82 s each on 32 vCPUs (AMD EPYC).", "PBEsol+U single point, 6 runs (24 atoms, 9 k-points, spin-polarised): 13 to 24 s each on 4 vCPUs (AMD EPYC), summing to 1.8 min.", "PBEsol+U search for the lowest filling of the orbitals (24 atoms, 9 k-points, spin-polarised, light settings): 24 s on 4 vCPUs (AMD EPYC).", "r²SCAN single point with independent-particle optics (24 atoms, 160 k-points, 321 bands, k·p interpolation between the k-points, spin-polarised): 4.5 min on 16 vCPUs (AMD EPYC).", "r²SCAN single point with independent-particle optics (24 atoms, 160 k-points, 1 k-point for the optics, 70 empty bands, spin-polarised): 1.8 min on 16 vCPUs (AMD EPYC).", "Together these used 3.3 vCPU-hours."]}}